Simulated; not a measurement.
{"formula": "SmBO3", "space_group": "P-1", "property": "lattice thermal conductivity", "of": {"temperature_K": 600}, "method": {"name": "the phonons' Boltzmann equation with three-phonon, four-phonon and isotope scattering, and wave-like tunnelling between branches, on forces from r²SCAN", "program": "Our DFT code, phono3py 4.13 and FourPhonon 1.3, with our own scripts for the force constants", "known_error": "In our test of r²SCAN near 300 K on 7 crystals with such strongly damped phonons, it was typically a factor of 1.4 from the measured value, and mostly too low."}, "notes": ["The conductivity is a mean over directions, for the perfect lattice as it is at 0 K, whether or not that survives to this temperature.", "The force constants were fitted to the forces in 142 randomly displaced supercells, with Born charges found by perturbation theory in our DFT code with r²SCAN.", "The strongest bonds set the cubic forces' share, which says little of a loosely held atom.", "The carriers' medians are weighted by the heat that each mode carries, and that of the free path needn't be the product of the other two. These medians follow whichever modes still carry the heat, so more scattering can raise them.", "Branches are counted from the lowest at each wavevector.", "The phonons' mesh has 343 wavevectors, and a listed mode's share of the heat is that of all its equivalent wavevectors together. The modes nearest Γ also stand for the longer waves that the mesh misses, so their shares, and those of the lowest frequencies, depend on the mesh. The four-phonon rates are sampled at random, so the lifetime and share of a mode that is scattered mostly that way can be far off.", "Tunnelling between branches is in the conductivity, and is left out of the shares of the heat and of the medians.", "The 4f levels of Sm, which scatter phonons and hold heat in a real crystal, are left out.", "An element's sites are numbered in the order in which the structure lists them.", "Wavevectors q are in the reciprocal axes of the conventional cell.", "Our tests of these vibrations against measurement had no crystal with a partly filled 4f shell in the core.", "The remaining notes are on the crystal's structure and ground state.", "A measured crystal that otherwise matches it is reported with a distortion to a lower symmetry, which the calculated one lacks.", "A real form can lie above another if it is made at high pressure or temperature. DFT can also misrank two forms, as r²SCAN puts rutile above anatase, and hcp Co above bcc.", "Sm is calculated as trivalent, with its 4f electrons held in the core, so their moment and levels are left out. Its PAW file is pslibrary's, regenerated with an added f projector that was set by agreement with VASP.", "Sm's empty 4f level may really lie below the conduction band, and narrow the gap.", "The gap in r²SCAN is usually too narrow, unless a real 4f level lies inside it."], "caution": "Some of these results are doubtful; see the notes after them.", "structure": {"cell": {"a": 6.234, "b": 6.487, "c": 6.492, "alpha": 93.09, "beta": 107.9, "gamma": 107.44}, "sites": [["Sm", "2i", 0.0589, 0.3455, 0.271], ["Sm", "2i", 0.4377, 0.2178, 0.8133], ["B", "2i", 0.0228, 0.7861, 0.2405], ["B", "2i", 0.4906, 0.2712, 0.2763], ["O", "2i", 0.0305, 0.0262, 0.7706], ["O", "2i", 0.0892, 0.3636, 0.6464], ["O", "2i", 0.1499, 0.7169, 0.1281], ["O", "2i", 0.3752, 0.3845, 0.1279], ["O", "2i", 0.3781, 0.8343, 0.7971], ["O", "2i", 0.4541, 0.2662, 0.4708]], "relaxed_in": "r²SCAN", "starting_structure": "a calculated one from the Materials Project"}, "values": {"conductivity_W_per_m_K": 1.8, "conductivity_by_axis_W_per_m_K": {"a": 1.9, "b": 1.9, "c": 1.9}, "principal_conductivities_W_per_m_K": [1.3, 1.8, 2.2], "isotopically_pure_conductivity_W_per_m_K": 1.8, "conductivity_in_100_nm_grains_W_per_m_K": 1.6, "conductivity_by_axis_within_one_100_nm_grain_W_per_m_K": {"a": 1.7, "b": 1.7, "c": 1.7}, "frequency_below_which_heat_is_carried_in_100_nm_grains_cm-1": {"50%": 65, "90%": 243}, "percent_of_heat_by_the_lowest_three_branches_in_100_nm_grains": 68, "lattice_thermal_diffusivity_mm2_per_s": 0.59, "isochoric_heat_capacity_MJ_per_m3_K": 3.01, "heat_carriers": {"median_free_path_nm": 8.8, "median_speed_km_per_s": 2.8, "median_lifetime_ps": 2.8, "percent_of_heat_capacity_that_carries_half_the_heat": 0.69}, "frequency_below_which_heat_is_carried_cm-1": {"50%": 61, "90%": 204}, "percent_of_heat_by_frequency_cm-1": {"0 to 50": 36, "50 to 100": 39, "100 to 150": 11, "150 to 200": 5, "200 to 250": 2, "250 to 300": 2, "300 to 350": 2, "over 350": 5}, "percent_of_heat_by_branch": {"1": 21, "2": 31, "3": 20, "4": 3, "5": 2, "6": 2, "7 to 60": 21}, "modes_that_carry_the_most_heat": [{"branch": 3, "at": "q = (1/7, 0, 0)", "equivalent_wavevectors": 2, "frequency_cm-1": 44, "speed_km_per_s": 6.4, "lifetime_ps": 5.5, "percent_of_heat": 3.3}, {"branch": 2, "at": "q = (0, 0, 1/7)", "equivalent_wavevectors": 2, "frequency_cm-1": 23, "speed_km_per_s": 3.0, "lifetime_ps": 20, "percent_of_heat": 2.6}, {"branch": 2, "at": "q = (1/7, −1/7, 0)", "equivalent_wavevectors": 2, "frequency_cm-1": 35, "speed_km_per_s": 3.6, "lifetime_ps": 12, "percent_of_heat": 2.5}, {"branch": 3, "at": "q = (0, 0, 1/7)", "equivalent_wavevectors": 2, "frequency_cm-1": 50, "speed_km_per_s": 6.3, "lifetime_ps": 4.2, "percent_of_heat": 2.4}, {"branch": 3, "at": "q = (0, 1/7, 0)", "equivalent_wavevectors": 2, "frequency_cm-1": 49, "speed_km_per_s": 6.1, "lifetime_ps": 4.0, "percent_of_heat": 2.1}, {"branch": 1, "at": "q = (0, 0, 1/7)", "equivalent_wavevectors": 2, "frequency_cm-1": 16, "speed_km_per_s": 2.2, "lifetime_ps": 29, "percent_of_heat": 2.0}, {"branch": 2, "at": "q = (0, 1/7, 0)", "equivalent_wavevectors": 2, "frequency_cm-1": 20, "speed_km_per_s": 2.7, "lifetime_ps": 19, "percent_of_heat": 2.0}, {"branch": 2, "at": "q = (1/7, 0, −1/7)", "equivalent_wavevectors": 2, "frequency_cm-1": 36, "speed_km_per_s": 3.8, "lifetime_ps": 8.9, "percent_of_heat": 1.9}], "heat_capacity_weighted_anharmonic_linewidth_percent_of_frequency": 5.3, "cubic_forces_at_classical_thermal_displacements_percent_of_harmonic": 18, "four_phonon_percent_of_heat_carrying_phonons_scattering": 17, "tunnelling_percent_of_conductivity": 29}, "ground_state": {"method": "r²SCAN", "program": "our DFT code", "energy_above_hull_meV_per_atom": 10, "magnetic_order_without_4f_moments": "none"}, "notes_on_the_results": {"notes": ["The direction of the lowest principal value lies 32° from the normal to b and c.", "The conductivity would be 17% higher without four-phonon scattering, and unchanged in the relaxation-time approximation.", "Our own correction for the longest sound waves, which phono3py's mesh samples poorly, gives 11% of the conductivity.", "The grains' walls are taken to scatter every phonon. The conductivity in grains includes 0.51 W/(m K) of tunnelling, which was calculated again with the walls' scattering added to the modes' widths. The values by axis within one grain include tunnelling.", "Tunnelling isn't calculated again for the mean values without four-phonon scattering and with one isotope of each element, but is held at 0.51 W/(m K).", "By the fitted force constants, the lowest optical mode at Γ is 78 cm⁻¹, with 79% of its kinetic energy on Sm (60% on Sm1 and 19% on Sm2) and 18% on O (11% on O6); and the lowest mode of the waves that double the cell, at q = (0, 0, 1/2), is 41 cm⁻¹, with 78% of its kinetic energy on Sm (44% on Sm1 and 34% on Sm2) and 18% on O. A mode can be low because its atoms are heavy, so these shares needn't show which atom is held most loosely.", "At 600 K its phonons are strongly damped. Heat then also shifts their frequencies, which is left out, and can change the value by a third or more.", "A separate calculation of its harmonic spectrum, by frozen waves, found no imaginary mode at its own wavevectors.", "The remaining notes are on the crystal's structure and ground state.", "The crystal lies 10 meV per atom above another structure of this formula, one built by analogy with a form of GdBO₃, in space group C2/c."]}, "run_times": {"this_property": ["Drawing of randomly displaced supercells: 3 s on 4 vCPUs (AMD EPYC).", "Our DFT code, r²SCAN single point, 114 runs: from 7 s (80 atoms, 4 k-points) to 23 s (100 atoms, 2×2×2 k-mesh) on 16 vCPUs, summing to 22 min.", "Our DFT code, r²SCAN single point, 32 runs: from 14 s (60 atoms, 4 k-points) to 27 s (100 atoms, 2 k-points) on 4 vCPUs (AMD EPYC), summing to 10 min.", "Our DFT code, r²SCAN DFPT permittivity and Born charges with their ground state (20 atoms, 48 k-points): 74 s on 16 vCPUs (AMD EPYC).", "phono3py and FourPhonon, phonon Boltzmann transport with three-phonon scattering and randomly sampled four-phonon processes, after a fit of force constants to given forces (20 atoms, 343 three-phonon q-points): 18 min on 16 vCPUs (AMD EPYC).", "Together these used 11 vCPU-hours."]}}